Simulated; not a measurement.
{"material": "amorphous Si₀.₇Hf₀.₃O₂ on InSb", "family": "amorphous insulators on silicon, germanium and other cubic channels", "design": {"channel": "InSb", "host": "Si", "guest": "Hf", "share": 0.3, "nitrogen": 0}, "what": "one periodic stack of amorphous Si₀.₇Hf₀.₃O₂ and InSb(001), with two interfaces", "formula": "Hf19In48O140Sb40Si45", "method": "A stack is periodic, with two abrupt interfaces on InSb(001), and has no native oxide, interlayer, hydrogen or fixed charge. Both of the channel's faces end in In. The insulator has just enough extra anions to take the electrons of the faces' cut bonds. The insulator was melted and quenched between the faces by the learned potential PET-MAD, with every mass set to 25 u, under restraints that keep the channel whole, its back bonds free of anions, the anions apart and the film unpolarised. Then r²SCAN relaxed it for up to about eight steps at one k-point, with the channel's inner planes held, and lined up the two sides by the potentials at their atoms. The insulator's edges are medians over 6 cells of the glass alone, which PET-MAD quenched and r²SCAN relaxed. They are from PBE0 with 1/ε∞ of exact exchange, in one snapshot of PET-MAD's zero-point and 300 K vibrations. The channel's edges are HSE06's at r²SCAN's lattice, with the valence edge raised as spin–orbit coupling raises r²SCAN's. The code is our DFT code, but for the channel's lattice and spin–orbit shift and the glass's ε∞, which are VASP's.", "check_against_measurements": {"summary": "This method failed its check, against internal photoemission from one group on 12 channels and photoemission from seven groups on silicon. Between channels, a change in the insulator's conduction edge over the channel's valence edge was 0.68 eV off (root mean square), where 0.5 was allowed and predicting no change gives 0.70. A change of insulator was 0.69 eV off for electrons, against 0.64, and 0.87 for holes, against 0.92. Without silica, both were about twice as far off as predicting no change. Against internal photoemission, the conduction edges of insulators other than silica lay 0.5 eV too low on silicon, on average, and 0.5 eV too high on germanium. Barriers for holes were 0.7 eV too high on average, and Al₂O₃'s and HfO₂'s on silicon 0.9 to 2.3 eV too high. Nine of the alloy channels weren't compared, SiGe among them. The channel's gap, which the barrier for electrons subtracts, is unchecked, as are the density, the permittivity and the bonds.", "properties": {}}, "caveats": ["The potential feels no long-range field, and it sets where the ions near the interface end up, and so the interface's dipole. Melting eight pairs again in r²SCAN moved their mean barriers by up to 0.7 eV, and the standard errors leave that out.", "A stack has a gap if r²SCAN gives it over 0.3 eV at its one k-point. The others are averaged in, and the mean is unsound if they are the majority.", "By our own rule, a cell is partly crystallised if its cations' strongest Bragg peak is over half a perfect crystal's. Glassy ones have 0.15 to 0.4 of it, and some lie between.", "The hybrid's gaps of these glasses can miss those of real films by about 2 eV either way. Silica's is 9.9 eV against a measured 8.9 (Afanas'ev and Stesmans, 2000)."], "caution": "Some of these results are doubtful; see the notes after them.", "this_stack": {"electron_barrier_ev": 5.127, "hole_barrier_ev": 3.303, "r2scan_gap_at_one_k_point_ev": 0.945}, "mean_of_all_stacks": {"electron_barrier_ev": 4.576, "hole_barrier_ev": 3.854, "percent_with_a_gap": 80.0}, "partly_crystallised": false, "strongest_bragg_peak_of_the_cations": 0.128, "mean_atom_of_the_channel_faces": {"bonds_to_insulator_anions": 2.125, "bonds_to_insulator_cations": 0.125, "bonds_along_the_face": 0.0, "share_with_under_four_bonds": 0.062}, "largest_force_left_ev_angstrom": 0.09, "quench_ps": 13.8, "structure_from_learned_potential": {"lattice_angstrom": [[13.113, 0.0, 0.0], [0.0, 13.113, 0.0], [0.0, 0.0, 36.056]], "sites_fractional": [["In", 0.984, 0.9995, 0.4457], ["In", 0.2844, 0.3009, 0.4584], ["In", 0.0051, 0.4808, 0.4538], ["In", 0.2138, 0.787, 0.4584], ["In", 0.5152, 0.0269, 0.4392], ["In", 0.7044, 0.2565, 0.4616], ["In", 0.4385, 0.5142, 0.4385], ["In", 0.767, 0.7934, 0.469], ["Sb", 0.1349, 0.3735, 0.4056], ["Sb", 0.3607, 0.1377, 0.4061], ["Sb", 0.1111, 0.8825, 0.4007], ["Sb", 0.355, 0.6749, 0.4025], ["Sb", 0.6021, 0.3872, 0.4112], ["Sb", 0.8529, 0.1439, 0.4137], ["Sb", 0.6432, 0.8778, 0.4094], ["Sb", 0.8691, 0.6299, 0.4202], ["In", 0.9979, 0.2466, 0.3651], ["In", 0.2511, 0.0022, 0.3615], ["In", 0.9889, 0.739, 0.3647], ["In", 0.2589, 0.5094, 0.3633], ["In", 0.4972, 0.2492, 0.3623], ["In", 0.7573, 0.0082, 0.3632], ["In", 0.513, 0.7581, 0.3623], ["In", 0.7503, 0.5063, 0.3677], ["Sb", 0.125, 0.125, 0.3182], ["Sb", 0.375, 0.375, 0.3182], ["Sb", 0.125, 0.625, 0.3182], ["Sb", 0.375, 0.875, 0.3182], ["Sb", 0.625, 0.125, 0.3182], ["Sb", 0.875, 0.375, 0.3182], ["Sb", 0.625, 0.625, 0.3182], ["Sb", 0.875, 0.875, 0.3182], ["In", 0.0, 0.0, 0.2728], ["In", 0.25, 0.25, 0.2728], ["In", 0.0, 0.5, 0.2728], ["In", 0.25, 0.75, 0.2728], ["In", 0.5, 0.0, 0.2728], ["In", 0.75, 0.25, 0.2728], ["In", 0.5, 0.5, 0.2728], ["In", 0.75, 0.75, 0.2728], ["Sb", 0.125, 0.375, 0.2273], ["Sb", 0.375, 0.125, 0.2273], ["Sb", 0.125, 0.875, 0.2273], ["Sb", 0.375, 0.625, 0.2273], ["Sb", 0.625, 0.375, 0.2273], ["Sb", 0.875, 0.125, 0.2273], ["Sb", 0.625, 0.875, 0.2273], ["Sb", 0.875, 0.625, 0.2273], ["In", 0.0, 0.25, 0.1818], ["In", 0.25, 0.0, 0.1818], ["In", 0.0, 0.75, 0.1818], ["In", 0.25, 0.5, 0.1818], ["In", 0.5, 0.25, 0.1818], ["In", 0.75, 0.0, 0.1818], ["In", 0.5, 0.75, 0.1818], ["In", 0.75, 0.5, 0.1818], ["Sb", 0.125, 0.125, 0.1364], ["Sb", 0.375, 0.375, 0.1364], ["Sb", 0.125, 0.625, 0.1364], ["Sb", 0.375, 0.875, 0.1364], ["Sb", 0.625, 0.125, 0.1364], ["Sb", 0.875, 0.375, 0.1364], ["Sb", 0.625, 0.625, 0.1364], ["Sb", 0.875, 0.875, 0.1364], ["In", 0.0017, 0.9985, 0.0907], ["In", 0.2623, 0.2371, 0.0913], ["In", 0.9958, 0.5033, 0.0919], ["In", 0.2491, 0.7517, 0.0912], ["In", 0.4957, 0.0056, 0.0905], ["In", 0.7549, 0.2427, 0.0924], ["In", 0.4997, 0.4991, 0.0911], ["In", 0.7524, 0.7457, 0.0921], ["Sb", 0.1368, 0.3783, 0.0549], ["Sb", 0.3836, 0.1287, 0.0374], ["Sb", 0.1235, 0.8694, 0.0428], ["Sb", 0.3728, 0.625, 0.047], ["Sb", 0.6235, 0.366, 0.0497], ["Sb", 0.8903, 0.135, 0.0474], ["Sb", 0.6273, 0.8753, 0.0512], ["Sb", 0.868, 0.6194, 0.0443], ["In", 0.0047, 0.2904, 0.0058], ["In", 0.2788, 0.9663, 0.0008], ["In", 0.0132, 0.721, 0.0], ["In", 0.2222, 0.5211, 0.0066], ["In", 0.4876, 0.2931, 0.995], ["In", 0.7703, 0.9918, 0.0122], ["In", 0.4953, 0.7606, 0.008], ["In", 0.7581, 0.4712, 0.004], ["O", 0.9779, 0.6888, 0.6814], ["Si", 0.129, 0.3255, 0.6263], ["O", 0.0792, 0.6625, 0.9055], ["O", 0.0007, 0.9559, 0.8085], ["O", 0.4546, 0.4472, 0.8301], ["O", 0.7575, 0.9026, 0.7036], ["O", 0.7955, 0.7071, 0.6294], ["O", 0.4756, 0.2487, 0.873], ["O", 0.0704, 0.2962, 0.5882], ["Hf", 0.5029, 0.0369, 0.6464], ["O", 0.3382, 0.8737, 0.4741], ["O", 0.0477, 0.3288, 0.6597], ["O", 0.5491, 0.7912, 0.7008], ["O", 0.3615, 0.5536, 0.7789], ["O", 0.307, 0.5755, 0.849], ["O", 0.3414, 0.0326, 0.7491], ["O", 0.2637, 0.9477, 0.9415], ["O", 0.9178, 0.1662, 0.5996], ["O", 0.6773, 0.0347, 0.9691], ["O", 0.6551, 0.4078, 0.7079], ["Hf", 0.5758, 0.134, 0.8628], ["O", 0.9282, 0.6808, 0.7532], ["O", 0.7536, 0.6507, 0.6984], ["O", 0.1891, 0.6309, 0.4525], ["O", 0.9839, 0.3593, 0.8441], ["Si", 0.1598, 0.9585, 0.9164], ["O", 0.2746, 0.9825, 0.534], ["O", 0.7639, 0.3211, 0.5069], ["O", 0.0982, 0.6309, 0.571], ["O", 0.9926, 0.9048, 0.5468], ["Hf", 0.6033, 0.4647, 0.8332], ["Hf", 0.9437, 0.5856, 0.555], ["O", 0.9613, 0.8593, 0.7257], ["O", 0.1004, 0.0656, 0.9254], ["Si", 0.819, 0.5025, 0.795], ["O", 0.9132, 0.8706, 0.4795], ["O", 0.18, 0.6304, 0.645], ["O", 0.5473, 0.5486, 0.7485], ["Si", 0.423, 0.5508, 0.7401], ["Si", 0.8846, 0.3459, 0.511], ["O", 0.9278, 0.4557, 0.7833], ["Si", 0.1933, 0.3, 0.8022], ["O", 0.145, 0.943, 0.7452], ["Si", 0.6221, 0.7809, 0.9267], ["O", 0.1031, 0.6028, 0.9809], ["O", 0.7277, 0.7707, 0.9496], ["O", 0.0863, 0.0543, 0.4834], ["Si", 0.6267, 0.0198, 0.9298], ["O", 0.583, 0.9016, 0.9234], ["O", 0.8293, 0.8392, 0.5764], ["O", 0.9627, 0.1909, 0.9602], ["O", 0.0275, 0.2535, 0.9004], ["O", 0.1306, 0.4255, 0.8884], ["O", 0.7084, 0.0486, 0.8946], ["O", 0.1133, 0.4866, 0.4957], ["Hf", 0.0447, 0.6721, 0.6307], ["O", 0.6306, 0.307, 0.6471], ["O", 0.1174, 0.7426, 0.7329], ["O", 0.2421, 0.4751, 0.9503], ["Si", 0.6193, 0.1292, 0.5679], ["O", 0.8484, 0.3142, 0.6424], ["Si", 0.4603, 0.3147, 0.9094], ["Si", 0.9078, 0.0847, 0.6337], ["O", 0.0524, 0.3872, 0.9614], ["O", 0.8599, 0.8667, 0.9935], ["O", 0.9332, 0.7538, 0.9406], ["Si", 0.3199, 0.2279, 0.6597], ["O", 0.8845, 0.2625, 0.7914], ["Hf", 0.7373, 0.2261, 0.6239], ["Si", 0.5776, 0.721, 0.8455], ["O", 0.2565, 0.7647, 0.568], ["O", 0.6199, 0.4332, 0.8858], ["Si", 0.5749, 0.9267, 0.7999], ["Si", 0.664, 0.3933, 0.9249], ["Si", 0.9306, 0.3502, 0.6731], ["Hf", 0.4088, 0.7755, 0.6881], ["Si", 0.2454, 0.5381, 0.6272], ["O", 0.2948, 0.9499, 0.812], ["O", 0.3911, 0.8624, 0.984], ["O", 0.616, 0.3792, 0.7798], ["O", 0.5718, 0.1585, 0.4729], ["O", 0.9114, 0.4665, 0.684], ["Si", 0.477, 0.1595, 0.5035], ["Si", 0.1944, 0.8381, 0.7291], ["O", 0.8812, 0.8033, 0.8088], ["O", 0.4388, 0.8684, 0.5392], ["O", 0.6609, 0.8327, 0.5066], ["O", 0.3961, 0.7513, 0.6349], ["O", 0.3924, 0.3273, 0.6559], ["Si", 0.026, 0.7703, 0.9077], ["O", 0.7458, 0.5142, 0.7587], ["Si", 0.272, 0.9522, 0.6647], ["Si", 0.7655, 0.7338, 0.588], ["O", 0.9415, 0.2554, 0.5347], ["Si", 0.0053, 0.1447, 0.922], ["O", 0.7658, 0.3264, 0.9202], ["O", 0.0842, 0.3314, 0.7829], ["O", 0.2323, 0.8423, 0.6856], ["Si", 0.3454, 0.4912, 0.8172], ["O", 0.632, 0.732, 0.8866], ["O", 0.6068, 0.8247, 0.8239], ["Si", 0.9581, 0.1515, 0.7095], ["O", 0.9119, 0.093, 0.8993], ["Si", 0.6378, 0.4643, 0.7465], ["O", 0.2118, 0.0423, 0.6831], ["Hf", 0.7326, 0.2673, 0.7908], ["Si", 0.4132, 0.4383, 0.6723], ["Si", 0.3385, 0.6878, 0.8633], ["O", 0.8431, 0.957, 0.8521], ["O", 0.8062, 0.6444, 0.5604], ["O", 0.921, 0.2682, 0.7086], ["Si", 0.2838, 0.8974, 0.8516], ["O", 0.2862, 0.5723, 0.5869], ["O", 0.9078, 0.4561, 0.5316], ["Si", 0.9921, 0.8201, 0.5101], ["O", 0.3095, 0.4661, 0.4721], ["Hf", 0.2252, 0.1192, 0.733], ["Si", 0.8375, 0.8291, 0.9521], ["O", 0.677, 0.2155, 0.8375], ["O", 0.3873, 0.1316, 0.6464], ["O", 0.9836, 0.1088, 0.6679], ["O", 0.4557, 0.7137, 0.8522], ["O", 0.37, 0.2825, 0.9413], ["O", 0.7168, 0.4916, 0.6433], ["Hf", 0.9979, 0.9794, 0.7541], ["O", 0.7019, 0.1683, 0.7539], ["O", 0.4678, 0.8959, 0.7807], ["Hf", 0.9112, 0.3544, 0.935], ["O", 0.386, 0.2377, 0.4951], ["Si", 0.2202, 0.6491, 0.561], ["O", 0.6532, 0.9569, 0.7676], ["O", 0.2632, 0.9359, 0.6205], ["O", 0.3054, 0.8311, 0.7502], ["O", 0.9647, 0.7045, 0.5179], ["Si", 0.939, 0.8806, 0.5886], ["O", 0.3947, 0.9369, 0.6751], ["O", 0.8351, 0.9227, 0.9236], ["O", 0.3345, 0.7152, 0.9086], ["Hf", 0.6927, 0.7755, 0.7158], ["O", 0.5948, 0.0503, 0.6888], ["O", 0.2632, 0.4013, 0.8098], ["O", 0.1631, 0.2626, 0.8448], ["O", 0.2538, 0.6187, 0.519], ["Hf", 0.8268, 0.58, 0.6601], ["Si", 0.634, 0.4208, 0.6633], ["O", 0.2646, 0.7754, 0.8456], ["O", 0.3808, 0.9117, 0.8796], ["Si", 0.0019, 0.208, 0.5695], ["O", 0.7132, 0.2083, 0.5699], ["O", 0.7593, 0.4262, 0.8232], ["Si", 0.0827, 0.3285, 0.8685], ["O", 0.0909, 0.8608, 0.9287], ["O", 0.675, 0.4791, 0.9564], ["O", 0.2847, 0.2248, 0.7025], ["O", 0.5547, 0.0206, 0.8292], ["Hf", 0.5938, 0.8793, 0.5524], ["Si", 0.827, 0.0079, 0.8915], ["O", 0.8345, 0.6148, 0.812], ["O", 0.1109, 0.8445, 0.5004], ["O", 0.4423, 0.035, 0.4966], ["O", 0.9848, 0.8239, 0.8701], ["O", 0.93, 0.3512, 0.4692], ["O", 0.1755, 0.4382, 0.6218], ["Hf", 0.1237, 0.9982, 0.5295], ["O", 0.8657, 0.3637, 0.9888], ["O", 0.6143, 0.6128, 0.8295], ["O", 0.6477, 0.0187, 0.5511], ["Hf", 0.0836, 0.5168, 0.9292], ["O", 0.5943, 0.1207, 0.6122], ["O", 0.9448, 0.5715, 0.6122], ["O", 0.9358, 0.4927, 0.9195], ["Hf", 0.3623, 0.8462, 0.5956], ["O", 0.239, 0.2086, 0.779], ["O", 0.4147, 0.4329, 0.9099], ["O", 0.5205, 0.1733, 0.5447], ["O", 0.0588, 0.1224, 0.7352], ["O", 0.3906, 0.6487, 0.7165], ["O", 0.648, 0.7673, 0.5823], ["Hf", 0.3953, 0.8406, 0.9276], ["O", 0.7339, 0.7443, 0.7671], ["O", 0.3366, 0.5194, 0.6549], ["O", 0.9344, 0.9772, 0.615], ["Si", 0.9704, 0.3484, 0.7989], ["Si", 0.8412, 0.7109, 0.7838], ["O", 0.4974, 0.9301, 0.6037], ["O", 0.3976, 0.4248, 0.9885], ["O", 0.5248, 0.4764, 0.6602], ["Si", 0.9945, 0.7401, 0.7222], ["Si", 0.9328, 0.8841, 0.8351], ["O", 0.4008, 0.4457, 0.7173], ["O", 0.5375, 0.0933, 0.9165], ["O", 0.5636, 0.3144, 0.9376], ["Si", 0.3466, 0.4119, 0.9476], ["O", 0.0742, 0.1115, 0.5596], ["O", 0.1872, 0.9505, 0.8731], ["Si", 0.2147, 0.5486, 0.4849], ["O", 0.2192, 0.2441, 0.6337], ["O", 0.8799, 0.0697, 0.7301], ["O", 0.7924, 0.0993, 0.6488], ["Si", 0.3531, 0.9314, 0.7727], ["Hf", 0.7078, 0.0356, 0.7237], ["O", 0.0158, 0.8025, 0.6075], ["Si", 0.3685, 0.9361, 0.5104], ["O", 0.5221, 0.7405, 0.9492]]}, "structure_after_r2scan": {"lattice_angstrom": [[13.113, 0.0, 0.0], [0.0, 13.113, 0.0], [0.0, 0.0, 36.056]], "sites_fractional": [["In", 0.9883, 0.9997, 0.4464], ["In", 0.2837, 0.2941, 0.4594], ["In", 0.0054, 0.4784, 0.454], ["In", 0.2197, 0.7779, 0.46], ["In", 0.5156, 0.0235, 0.4391], ["In", 0.7076, 0.2529, 0.4617], ["In", 0.4426, 0.5101, 0.4415], ["In", 0.7741, 0.788, 0.4707], ["Sb", 0.1374, 0.3728, 0.406], ["Sb", 0.361, 0.1351, 0.406], ["Sb", 0.1141, 0.8783, 0.4025], ["Sb", 0.3626, 0.6719, 0.404], ["Sb", 0.6038, 0.3848, 0.4118], ["Sb", 0.856, 0.1427, 0.4142], ["Sb", 0.6466, 0.8767, 0.4107], ["Sb", 0.8708, 0.6279, 0.4209], ["In", 0.9988, 0.2475, 0.3656], ["In", 0.2483, 0.9994, 0.3618], ["In", 0.9894, 0.7392, 0.3654], ["In", 0.2603, 0.5111, 0.3639], ["In", 0.4972, 0.2494, 0.3626], ["In", 0.7576, 0.0084, 0.3637], ["In", 0.5161, 0.7607, 0.3627], ["In", 0.7504, 0.5068, 0.3681], ["Sb", 0.125, 0.125, 0.3182], ["Sb", 0.375, 0.375, 0.3182], ["Sb", 0.125, 0.625, 0.3182], ["Sb", 0.375, 0.875, 0.3182], ["Sb", 0.625, 0.125, 0.3182], ["Sb", 0.875, 0.375, 0.3182], ["Sb", 0.625, 0.625, 0.3182], ["Sb", 0.875, 0.875, 0.3182], ["In", 0.0, 0.0, 0.2728], ["In", 0.25, 0.25, 0.2728], ["In", 0.0, 0.5, 0.2728], ["In", 0.25, 0.75, 0.2728], ["In", 0.5, 0.0, 0.2728], ["In", 0.75, 0.25, 0.2728], ["In", 0.5, 0.5, 0.2728], ["In", 0.75, 0.75, 0.2728], ["Sb", 0.125, 0.375, 0.2273], ["Sb", 0.375, 0.125, 0.2273], ["Sb", 0.125, 0.875, 0.2273], ["Sb", 0.375, 0.625, 0.2273], ["Sb", 0.625, 0.375, 0.2273], ["Sb", 0.875, 0.125, 0.2273], ["Sb", 0.625, 0.875, 0.2273], ["Sb", 0.875, 0.625, 0.2273], ["In", 0.0, 0.25, 0.1818], ["In", 0.25, 0.0, 0.1818], ["In", 0.0, 0.75, 0.1818], ["In", 0.25, 0.5, 0.1818], ["In", 0.5, 0.25, 0.1818], ["In", 0.75, 0.0, 0.1818], ["In", 0.5, 0.75, 0.1818], ["In", 0.75, 0.5, 0.1818], ["Sb", 0.125, 0.125, 0.1364], ["Sb", 0.375, 0.375, 0.1364], ["Sb", 0.125, 0.625, 0.1364], ["Sb", 0.375, 0.875, 0.1364], ["Sb", 0.625, 0.125, 0.1364], ["Sb", 0.875, 0.375, 0.1364], ["Sb", 0.625, 0.625, 0.1364], ["Sb", 0.875, 0.875, 0.1364], ["In", 0.0024, 0.9975, 0.0901], ["In", 0.2618, 0.2382, 0.0906], ["In", 0.9967, 0.5023, 0.0914], ["In", 0.2495, 0.7514, 0.0903], ["In", 0.4972, 0.0042, 0.0896], ["In", 0.754, 0.2431, 0.0918], ["In", 0.5003, 0.4977, 0.0908], ["In", 0.7543, 0.7443, 0.0913], ["Sb", 0.1375, 0.3789, 0.0528], ["Sb", 0.3817, 0.1261, 0.0361], ["Sb", 0.1224, 0.8669, 0.0407], ["Sb", 0.3729, 0.6225, 0.0454], ["Sb", 0.621, 0.3635, 0.0477], ["Sb", 0.8898, 0.1338, 0.0464], ["Sb", 0.6301, 0.8744, 0.0492], ["Sb", 0.8689, 0.6167, 0.0421], ["In", 0.0043, 0.2869, 0.0043], ["In", 0.2797, 0.9617, 0.9988], ["In", 0.0148, 0.7179, 0.9975], ["In", 0.2247, 0.5183, 0.0033], ["In", 0.4845, 0.2884, 0.9927], ["In", 0.772, 0.9911, 0.0096], ["In", 0.4967, 0.7582, 0.0066], ["In", 0.7582, 0.4661, 0.0018], ["O", 0.9857, 0.6877, 0.6801], ["Si", 0.1348, 0.3249, 0.6248], ["O", 0.0758, 0.6553, 0.9024], ["O", 0.007, 0.9548, 0.8075], ["O", 0.4598, 0.4455, 0.8273], ["O", 0.763, 0.9002, 0.7014], ["O", 0.8102, 0.708, 0.6282], ["O", 0.4773, 0.2457, 0.8705], ["O", 0.0745, 0.292, 0.5875], ["Hf", 0.5074, 0.0343, 0.6458], ["O", 0.342, 0.8726, 0.4734], ["O", 0.0549, 0.3313, 0.6586], ["O", 0.5532, 0.7928, 0.6975], ["O", 0.3645, 0.5489, 0.7761], ["O", 0.3114, 0.5727, 0.8464], ["O", 0.3482, 0.0303, 0.7468], ["O", 0.2654, 0.9403, 0.9394], ["O", 0.92, 0.1618, 0.5987], ["O", 0.6826, 0.0375, 0.9662], ["O", 0.6611, 0.4108, 0.7055], ["Hf", 0.5773, 0.1301, 0.8605], ["O", 0.932, 0.6789, 0.7509], ["O", 0.7547, 0.6503, 0.6962], ["O", 0.1845, 0.6232, 0.4496], ["O", 0.9861, 0.3497, 0.8425], ["Si", 0.162, 0.951, 0.914], ["O", 0.2805, 0.9805, 0.5338], ["O", 0.7663, 0.3211, 0.5063], ["O", 0.1018, 0.6334, 0.5683], ["O", 0.9975, 0.9056, 0.5461], ["Hf", 0.608, 0.4622, 0.8315], ["Hf", 0.9476, 0.5839, 0.5539], ["O", 0.9689, 0.8587, 0.724], ["O", 0.1013, 0.0568, 0.9237], ["Si", 0.8247, 0.5007, 0.794], ["O", 0.9183, 0.8716, 0.479], ["O", 0.1864, 0.6287, 0.6414], ["O", 0.5525, 0.5463, 0.7474], ["Si", 0.4289, 0.5481, 0.738], ["Si", 0.8877, 0.3436, 0.5104], ["O", 0.9335, 0.4534, 0.7828], ["Si", 0.1974, 0.2969, 0.8008], ["O", 0.1515, 0.9423, 0.7444], ["Si", 0.6241, 0.7784, 0.926], ["O", 0.1031, 0.599, 0.9781], ["O", 0.7286, 0.7652, 0.9495], ["O", 0.097, 0.0526, 0.4822], ["Si", 0.6287, 0.0183, 0.9278], ["O", 0.5859, 0.8994, 0.9232], ["O", 0.836, 0.8369, 0.5742], ["O", 0.9656, 0.1845, 0.9587], ["O", 0.0307, 0.2443, 0.8985], ["O", 0.1307, 0.4186, 0.8868], ["O", 0.7089, 0.045, 0.8918], ["O", 0.114, 0.4838, 0.496], ["Hf", 0.05, 0.6715, 0.6293], ["O", 0.6387, 0.309, 0.6445], ["O", 0.1232, 0.741, 0.7323], ["O", 0.2415, 0.4718, 0.9471], ["Si", 0.6252, 0.1261, 0.5677], ["O", 0.8564, 0.3129, 0.641], ["Si", 0.4608, 0.311, 0.9069], ["Si", 0.9116, 0.0825, 0.6338], ["O", 0.0517, 0.3813, 0.9595], ["O", 0.8636, 0.869, 0.9902], ["O", 0.9338, 0.7498, 0.9387], ["Si", 0.3273, 0.2273, 0.6581], ["O", 0.8881, 0.2595, 0.7885], ["Hf", 0.7447, 0.2252, 0.6228], ["Si", 0.5821, 0.7187, 0.8442], ["O", 0.2628, 0.7649, 0.5658], ["O", 0.6207, 0.426, 0.8839], ["Si", 0.581, 0.9229, 0.7977], ["Si", 0.6638, 0.3869, 0.9232], ["Si", 0.9374, 0.3496, 0.6721], ["Hf", 0.4125, 0.7749, 0.6871], ["Si", 0.2509, 0.536, 0.6234], ["O", 0.3028, 0.9465, 0.81], ["O", 0.3935, 0.8602, 0.9827], ["O", 0.6219, 0.3766, 0.7775], ["O", 0.5746, 0.1566, 0.4721], ["O", 0.9163, 0.4655, 0.6832], ["Si", 0.4814, 0.1566, 0.5035], ["Si", 0.1988, 0.8374, 0.7278], ["O", 0.8861, 0.8043, 0.805], ["O", 0.4449, 0.8647, 0.5381], ["O", 0.6659, 0.8293, 0.5069], ["O", 0.3979, 0.7497, 0.6338], ["O", 0.4015, 0.3254, 0.6537], ["Si", 0.0252, 0.7642, 0.9051], ["O", 0.7523, 0.5118, 0.7575], ["Si", 0.2738, 0.9513, 0.6631], ["Si", 0.7729, 0.7326, 0.5873], ["O", 0.9439, 0.254, 0.5344], ["Si", 0.0073, 0.1371, 0.9206], ["O", 0.7648, 0.3185, 0.9189], ["O", 0.0884, 0.3281, 0.7814], ["O", 0.2323, 0.8425, 0.6838], ["Si", 0.3497, 0.4882, 0.815], ["O", 0.6348, 0.7326, 0.8854], ["O", 0.6115, 0.821, 0.8218], ["Si", 0.9647, 0.1502, 0.7087], ["O", 0.9126, 0.0854, 0.8986], ["Si", 0.6441, 0.4631, 0.7449], ["O", 0.2155, 0.043, 0.6812], ["Hf", 0.7363, 0.2639, 0.7891], ["Si", 0.4206, 0.4377, 0.6691], ["Si", 0.3429, 0.6848, 0.861], ["O", 0.845, 0.956, 0.8488], ["O", 0.8101, 0.6422, 0.5594], ["O", 0.9286, 0.2671, 0.7073], ["Si", 0.2888, 0.8935, 0.8495], ["O", 0.2894, 0.5699, 0.5825], ["O", 0.9111, 0.4558, 0.5292], ["Si", 0.996, 0.8202, 0.51], ["O", 0.3085, 0.4629, 0.4716], ["Hf", 0.2324, 0.118, 0.7314], ["Si", 0.8379, 0.8251, 0.95], ["O", 0.6795, 0.2115, 0.8356], ["O", 0.3933, 0.1304, 0.6442], ["O", 0.9901, 0.1077, 0.667], ["O", 0.46, 0.7104, 0.8497], ["O", 0.3685, 0.2786, 0.9382], ["O", 0.7248, 0.4929, 0.6409], ["Hf", 0.0041, 0.9779, 0.7531], ["O", 0.7085, 0.1663, 0.7516], ["O", 0.4751, 0.8923, 0.7773], ["Hf", 0.9106, 0.3459, 0.933], ["O", 0.3906, 0.2348, 0.4947], ["Si", 0.2232, 0.6508, 0.5584], ["O", 0.6611, 0.953, 0.7658], ["O", 0.2654, 0.9345, 0.6188], ["O", 0.3123, 0.8296, 0.7472], ["O", 0.9645, 0.7051, 0.5166], ["Si", 0.944, 0.8798, 0.588], ["O", 0.3967, 0.9359, 0.673], ["O", 0.8301, 0.9128, 0.9192], ["O", 0.3375, 0.7124, 0.9062], ["Hf", 0.6957, 0.7752, 0.7144], ["O", 0.5987, 0.0474, 0.6881], ["O", 0.2675, 0.3979, 0.8082], ["O", 0.1669, 0.2572, 0.8431], ["O", 0.2529, 0.6257, 0.515], ["Hf", 0.8336, 0.5798, 0.6594], ["Si", 0.6412, 0.4227, 0.6608], ["O", 0.2696, 0.772, 0.8427], ["O", 0.385, 0.9071, 0.8779], ["Si", 0.0045, 0.205, 0.569], ["O", 0.7187, 0.2058, 0.5688], ["O", 0.7637, 0.4241, 0.8217], ["Si", 0.0849, 0.3204, 0.8669], ["O", 0.0937, 0.8526, 0.9258], ["O", 0.6751, 0.4741, 0.9542], ["O", 0.2937, 0.2229, 0.7011], ["O", 0.5585, 0.0168, 0.8266], ["Hf", 0.5987, 0.877, 0.553], ["Si", 0.8268, 0.0026, 0.8889], ["O", 0.8406, 0.6137, 0.8105], ["O", 0.1152, 0.8424, 0.5], ["O", 0.4464, 0.0325, 0.4962], ["O", 0.984, 0.82, 0.8679], ["O", 0.9328, 0.3462, 0.4683], ["O", 0.18, 0.4372, 0.6177], ["Hf", 0.1298, 0.9961, 0.5288], ["O", 0.8651, 0.3583, 0.9868], ["O", 0.6205, 0.6101, 0.8287], ["O", 0.6529, 0.0161, 0.5503], ["Hf", 0.0812, 0.5107, 0.9268], ["O", 0.6017, 0.117, 0.612], ["O", 0.9521, 0.5696, 0.6106], ["O", 0.9343, 0.4835, 0.9169], ["Hf", 0.3664, 0.8452, 0.5949], ["O", 0.244, 0.206, 0.7774], ["O", 0.416, 0.4296, 0.9077], ["O", 0.5261, 0.1699, 0.5445], ["O", 0.0657, 0.1208, 0.734], ["O", 0.3982, 0.6464, 0.7144], ["O", 0.655, 0.7662, 0.5831], ["Hf", 0.3974, 0.8372, 0.9259], ["O", 0.7372, 0.74, 0.7653], ["O", 0.3431, 0.516, 0.6506], ["O", 0.9345, 0.974, 0.6153], ["Si", 0.9743, 0.3442, 0.7973], ["Si", 0.8452, 0.7086, 0.7817], ["O", 0.5026, 0.9276, 0.6025], ["O", 0.3936, 0.4194, 0.9862], ["O", 0.5316, 0.4772, 0.6567], ["Si", 0.0007, 0.739, 0.721], ["Si", 0.9357, 0.8826, 0.8328], ["O", 0.4081, 0.4451, 0.7139], ["O", 0.5385, 0.09, 0.9143], ["O", 0.5625, 0.3097, 0.9361], ["Si", 0.3455, 0.4076, 0.9447], ["O", 0.0763, 0.1093, 0.5578], ["O", 0.1912, 0.9455, 0.8707], ["Si", 0.2135, 0.546, 0.4834], ["O", 0.2262, 0.2451, 0.6325], ["O", 0.8865, 0.0677, 0.7288], ["O", 0.7972, 0.0994, 0.6496], ["Si", 0.3605, 0.9291, 0.7705], ["Hf", 0.7145, 0.0331, 0.7219], ["O", 0.023, 0.8028, 0.6062], ["Si", 0.3736, 0.9331, 0.5102], ["O", 0.5236, 0.7366, 0.9477]]}, "definitions": "The barrier for holes is the channel's valence edge less the insulator's, and that for electrons is the insulator's conduction edge less the channel's. By our own rule, the glass's valence edge passes over one filled level for every 20 anions, which in oxides usually puts it 0.2 to 0.7 eV under the highest, and with nitrogen can put it further. Its conduction edge passes over up to as many empty levels that are spread over fewer than ten atoms.", "notes_on_the_results": {"caveats": ["The channel has next to no gap in this calculation, and any that the real one has would lower the barrier for electrons."]}, "run_times": ["r²SCAN and HSE06 on the channel's crystal in our DFT code (8 atoms): 59 s on 16 vCPUs (AMD EPYC).", "melt, quench and vibrations of the glass with PET-MAD, 6 runs (111 atoms): 2,100 to 2,562 s each on 4 vCPUs (AMD EPYC).", "r²SCAN relaxation of the glass in our DFT code, 6 runs (111 atoms): 136 to 384 s each on 16 vCPUs (AMD EPYC, Intel Xeon).", "levels of the glass in our DFT code, once with HSE06 and twice with dielectric-dependent PBE0, 6 runs (111 atoms): 381 to 595 s each on 16 vCPUs (AMD EPYC, Intel Xeon).", "melt and quench of the insulator on the channel with PET-MAD, 10 runs (292 atoms): 833 to 1,866 s each on 16 vCPUs (AMD EPYC, Intel Xeon).", "r²SCAN relaxation of the stack in our DFT code, 10 runs (292 atoms): 406 to 2,003 s each on 16 vCPUs (AMD EPYC, Intel Xeon)."]}